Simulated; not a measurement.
{"conductor": "Mo (bcc)", "grain_boundary": "asymmetric 61.9° boundary (1 -5 5)/(-7 -1 1) (Σ17)", "guest": "C", "series": ["One C atom in each repeat of the asymmetric 61.9° boundary (1 -5 5)/(-7 -1 1) (Σ17) of Mo (bcc)"], "method_of_the_energies": "Plane-wave PAW DFT in our DFT code, at 0 K, without vibrations or spin–orbit coupling. The periodic cell has 276 atoms, and two boundaries about 15 Å apart, which an inversion makes alike. r²SCAN relaxed its atoms (to 0.015 eV/Å, on a coarser mesh, and without the program's test for saddles) and its third vector. The energies are single points on a mesh of 14 k-points in the whole zone, in a single layer along the normal, with a Gaussian smearing of 0.15 eV extrapolated to none, and with the search for lower electronic states on. Those in PBEsol and RPBE are on r²SCAN's structures, scaled evenly to each method's own bulk volume. The plane waves fade out smoothly around 540 eV in r²SCAN, 510 eV in PBEsol and 510 eV in RPBE. The segregation energy is the cost of moving the guest to the boundary from the perfect crystal, so a negative one favours the boundary. In the perfect crystal the guest has the lowest of 2 forms that r²SCAN relaxed, in holes that a learned potential proposed or in an atom's place. That cell is fixed, and has 144 sites and 64 k-points. Any of the host's atoms that are gained or lost count at the bulk's energy. The clean boundary has the same cutoffs and k-points.", "method_of_the_resistance": "Landauer transmission at zero bias between two semi-infinite perfect crystals, from plane-wave PAW DFT in our DFT code, in r²SCAN, PBEsol and LAK (the meta-GGA of Lebeda, Aschebrock and Kümmel), all on one structure. The junction's potential comes from a slab of 411 atoms, with about 15 Å or more of each crystal, k-points that span 38 Å or more, a Gaussian smearing of 0.1 eV and no search for lower electronic states. Each crystal's potential comes from a bulk run of its own. The plane waves fade out smoothly around 540 eV in r²SCAN, 510 eV in PBEsol and 570 eV in LAK. The conductance per area, G, is averaged over the electrons' energies at 300 K, with the atoms at rest, and is summed over 38 inequivalent k-points in r²SCAN, on a fixed mesh of 12×6. With G₁ and G₂ the perfect crystals' ballistic conductances, the specific resistance is 1/G − (1/G₁ + 1/G₂)/2, a formula that takes the arriving electrons' directions to be randomised. 1 fΩ m² is 10⁻¹⁵ Ω m². The junction is one boundary of the periodic cell, cut midway to the next on each side, and not relaxed again. The program's second, refined self-consistent run was left out.", "structure_found_by": "The clean boundary is the lowest that r²SCAN relaxed after a search on learned potentials. The learned potential PET-MAD relaxed one C atom in each of 236 of the boundary's holes, which gave 64 unlike sites that lie within 4 Å of its plane and beside a disturbed atom. This series takes that potential's three lowest, and others spread evenly over its ranks. This one was number 14 from the lowest, and r²SCAN relaxed it, with no annealing. The guests repeat with the cell.", "tests": "For three lone O and C atoms at such boundaries in Ru and Cu, finer meshes at the boundary changed the segregation energy by at most 0.025 eV (2.5%). A finer sum over k-points, with 15 Å of each crystal in place of 11, changed the added resistance by at most 3% of itself. Thicker grains weren't tested with a guest. Without one, grains about 1.7 times as thick changed the resistance by 7% in MoSi2, by 4% in Cu and by under 2% in seven other conductors. On 15 ordered grain boundaries in 11 conductors, 25 Å of each crystal in the slab changed the resistance by at most 0.5%. As a second code, SIESTA with TBtrans repeated 21 of our smaller general boundaries and faults in PBEsol, on the same structures and by the same formula. Of those, 9 had guests, and all were drawn at random. Our DFT code's whole resistance differed from SIESTA's by a median 0.9%, and by at most 19%.", "lab_check": "We found no usable measurement of what a known amount of an impurity adds to a boundary's resistance. On elemental metals' clean boundaries this method missed its lab check, as in earlier studies, since real polycrystals resisted up to several times as much. These energies haven't been compared with measurements.", "geometry": {"chosen": "At random, from the boundaries with unlike planes on the two sides that fit a small periodic cell, are turned by over 15° and lie over 10° from a symmetric one, leaving out those near Σ3 to Σ11. It stands for a general boundary, but isn't a draw from a real film's.", "lower grain": {"plane": "(1 -5 5)", "along_x": "[0 -1 -1]"}, "upper grain": {"plane": "(-7 -1 1)", "along_x": "[0 -1 -1]"}, "disorientation_deg": 61.9, "that_smallest_equivalent_rotation's_axis_from_the_boundary's_normal_deg": 37, "sigma": 17, "largest_strain_of_either_grain_in_the_plane_percent": 0.0, "r²SCAN_lattice_constants_A": [3.151, 3.151, 3.151]}, "guests_per_nm2": 0.71, "segregation_energy_eV": {"r²SCAN": -1.59, "PBEsol": -1.6, "RPBE": -1.47}, "resistance": {"r²SCAN": {"specific_resistance_fOhm_m2": 0.994, "conductance_per_fOhm_m2": 0.5477, "perfect_crystal's_ballistic_conductance_per_fOhm_m2": {"lower grain": 1.17, "upper grain": 1.24}, "percent_of_channels_reflected": {"lower grain": 53.2, "upper grain": 55.7}, "percent_that_must_reflect_for_want_of_a_channel_at_the_same_wavevector_of_this_cell": {"lower grain": 4.0, "upper grain": 9.0}, "change_in_the_resistance_on_every_other_k_point_percent": -0.1}, "PBEsol": {"specific_resistance_fOhm_m2": 0.938, "conductance_per_fOhm_m2": 0.5739, "perfect_crystal's_ballistic_conductance_per_fOhm_m2": {"lower grain": 1.21, "upper grain": 1.28}, "percent_of_channels_reflected": {"lower grain": 52.7, "upper grain": 55.0}, "percent_that_must_reflect_for_want_of_a_channel_at_the_same_wavevector_of_this_cell": {"lower grain": 4.0, "upper grain": 9.0}, "change_in_the_resistance_on_every_other_k_point_percent": 0.2}, "LAK": {"specific_resistance_fOhm_m2": 1.07, "conductance_per_fOhm_m2": 0.5184, "perfect_crystal's_ballistic_conductance_per_fOhm_m2": {"lower grain": 1.13, "upper grain": 1.2}, "percent_of_channels_reflected": {"lower grain": 54.2, "upper grain": 56.8}, "percent_that_must_reflect_for_want_of_a_channel_at_the_same_wavevector_of_this_cell": {"lower grain": 4.0, "upper grain": 10.0}, "change_in_the_resistance_on_every_other_k_point_percent": 0.9}}, "its_range_across_methods_as_percent_of_their_mean": 13.2, "resistivity_that_one_such_boundary_across_a_line_every_10_nm_would_add_uOhm_cm": {"r²SCAN": 9.94, "PBEsol": 9.38, "LAK": 10.7}, "the_clean_boundary": {"r²SCAN_energy_J_m2": 1.98, "specific_resistance_fOhm_m2": {"r²SCAN": 0.952, "PBEsol": 0.899, "LAK": 1.02}}, "added_resistance": {"fOhm_m2": {"r²SCAN": 0.042, "PBEsol": 0.04, "LAK": 0.045}, "as_percent_of_the_clean": {"r²SCAN": 4.5, "PBEsol": 4.4, "LAK": 4.4}, "agreement": "Every method has the resistance rise.", "fOhm_m2_on_every_other_k_point": {"r²SCAN": 0.04, "PBEsol": 0.044, "LAK": 0.04}}, "the_boundary": {"about": "In r²SCAN, against the perfect crystal with as many atoms. An atom is disturbed if its dozen or so nearest neighbours lie, as a root mean square, over 0.27 Å from their places on either side. Those counts, the distances and the holes are of the host's atoms alone. A guest's neighbours reach to 1.25 times its shortest bond to another element, allowing for the atoms' sizes.", "guests": [{"height_over_the_boundary's_plane_A": -1.2, "neighbours_A": [["Mo", 2.01], ["Mo", 2.04], ["Mo", 2.1], ["Mo", 2.15], ["Mo", 2.2], ["Mo", 2.2]], "Voronoi_volume_A3": 9.6, "Bader_charge_e": -1.58}], "the_guest_in_the_bulk": {"sort": "an added atom", "neighbours_A": [["Mo", 1.95], ["Mo", 1.95], ["Mo", 2.18], ["Mo", 2.18], ["Mo", 2.18], ["Mo", 2.18]], "Voronoi_volume_A3": 9.2, "Bader_charge_e": -1.56}, "farthest_that_a_host_atom_moved_A": 0.6, "with_the_guests": {"repeat's_area_A2": 141.8, "excess_volume_A3_per_A2": 0.25, "disturbed_atoms_per_nm2": 28.9, "thickness_of_their_layer_A": 5.2, "change_in_pairs_within_3.8_A_per_nm2": {"Mo–Mo": -4.2}, "shortest_distances_A": {"Mo–Mo": {"here": 2.39, "in_the_bulk": 2.73}}, "roomiest_hole's_distance_to_its_atoms_A": {"here": 2.17, "in_the_bulk": 1.76}}, "clean": {"repeat's_area_A2": 141.8, "excess_volume_A3_per_A2": 0.24, "disturbed_atoms_per_nm2": 29.6, "thickness_of_their_layer_A": 5.2, "change_in_pairs_within_3.8_A_per_nm2": {"Mo–Mo": -5.6}, "shortest_distances_A": {"Mo–Mo": {"here": 2.39, "in_the_bulk": 2.73}}, "roomiest_hole's_distance_to_its_atoms_A": {"here": 2.19, "in_the_bulk": 1.76}}}, "structure": {"repeat_in_the_plane_A": [[8.9117, 0.0, 0.0], [2.2279, 15.9106, 0.0]], "lower_crystal": {"fills_the_heights_below_A": -0.11, "vectors_A": [[-4.4558, 0.0, 0.0], [-2.2279, -15.9106, 0.0], [2.2279, 1.5599, 0.2206]], "atoms_A": [["Mo", 7.798, 7.955, 0.0]]}, "atoms_between_A": [["Mo", 7.797, 7.956, -0.002], ["Mo", 3.342, 7.955, 0.002], ["Mo", 5.569, 9.521, 0.239], ["Mo", 10.025, 9.521, 0.24], ["Mo", 3.342, 11.081, 0.472], ["Mo", 7.797, 11.082, 0.473], ["Mo", 5.568, 12.64, 0.716], ["Mo", 10.027, 12.641, 0.716], ["Mo", 7.796, 14.196, 0.924], ["Mo", 3.342, 14.197, 0.924], ["Mo", 5.569, 15.752, 1.109], ["Mo", 10.025, 15.752, 1.109], ["Mo", 1.114, 1.408, 1.288], ["Mo", 5.57, 1.405, 1.29], ["Mo", 3.343, 2.968, 1.497], ["Mo", 7.797, 2.968, 1.498], ["Mo", 5.57, 4.53, 1.73], ["Mo", 1.114, 4.532, 1.733], ["Mo", 3.343, 6.084, 1.96], ["Mo", 7.798, 6.085, 1.962], ["Mo", 1.112, 7.644, 2.197], ["Mo", 5.571, 7.643, 2.198], ["Mo", 3.342, 9.212, 2.418], ["Mo", 7.797, 9.211, 2.426], ["Mo", 10.026, 10.772, 2.676], ["Mo", 5.57, 10.773, 2.677], ["Mo", 3.341, 12.329, 2.933], ["Mo", 7.797, 12.329, 2.939], ["Mo", 10.03, 13.877, 3.157], ["Mo", 5.565, 13.878, 3.157], ["Mo", 3.341, 15.441, 3.326], ["Mo", 7.797, 15.43, 3.334], ["Mo", 3.341, 1.099, 3.484], ["Mo", 7.799, 1.099, 3.485], ["Mo", 1.114, 2.671, 3.677], ["Mo", 5.57, 2.668, 3.682], ["Mo", 3.342, 4.234, 3.93], ["Mo", 7.797, 4.235, 3.931], ["Mo", 1.114, 5.779, 4.201], ["Mo", 5.57, 5.775, 4.203], ["Mo", 3.342, 7.294, 4.365], ["Mo", 7.797, 7.299, 4.378], ["Mo", 10.029, 8.869, 4.591], ["Mo", 5.566, 8.868, 4.592], ["Mo", 7.798, 10.477, 4.845], ["Mo", 3.341, 10.462, 4.846], ["Mo", 5.573, 12.003, 5.178], ["Mo", 10.023, 12.005, 5.178], ["Mo", 7.797, 13.571, 5.423], ["Mo", 3.341, 13.587, 5.47], ["Mo", 5.572, 15.159, 5.574], ["Mo", 10.021, 15.161, 5.574], ["Mo", 5.569, 0.794, 5.635], ["Mo", 1.113, 0.807, 5.639], ["Mo", 3.343, 2.403, 5.825], ["Mo", 7.796, 2.407, 5.827], ["Mo", 1.113, 3.995, 6.118], ["Mo", 5.57, 3.98, 6.12], ["Mo", 7.796, 5.481, 6.51], ["Mo", 3.343, 5.47, 6.51], ["Mo", 3.341, 8.409, 6.572], ["Mo", 7.796, 8.444, 6.583], ["Mo", 5.572, 6.953, 6.906], ["Mo", 1.111, 6.957, 6.907], ["Mo", 9.988, 9.977, 7.011], ["Mo", 5.606, 9.975, 7.011], ["Mo", 7.798, 11.638, 7.404], ["Mo", 3.344, 11.352, 7.437], ["C", 3.341, 13.386, 7.564], ["Mo", 10.058, 13.321, 7.689], ["Mo", 5.536, 13.322, 7.691], ["Mo", 7.798, 14.97, 7.828], ["Mo", 1.111, 2.163, 7.847], ["Mo", 7.736, 0.679, 7.85], ["Mo", 3.401, 0.68, 7.851], ["Mo", 5.569, 2.131, 7.879], ["Mo", 3.341, 15.317, 8.138], ["Mo", 7.795, 3.548, 8.33], ["Mo", 3.344, 3.546, 8.331], ["Mo", 5.577, 4.984, 8.826], ["Mo", 1.107, 4.992, 8.835], ["Mo", 7.799, 9.09, 8.888], ["Mo", 3.341, 9.021, 8.889], ["Mo", 5.572, 11.113, 9.317], ["Mo", 10.024, 11.114, 9.318], ["Mo", 7.798, 6.469, 9.478], ["Mo", 3.342, 6.439, 9.516], ["Mo", 7.798, 13.152, 9.659], ["Mo", 3.34, 13.122, 9.698], ["Mo", 5.565, 15.255, 9.993], ["Mo", 10.029, 15.256, 9.994], ["Mo", 5.578, 8.541, 10.188], ["Mo", 10.018, 8.54, 10.189], ["Mo", 1.114, 1.755, 10.328], ["Mo", 5.568, 1.692, 10.343], ["Mo", 3.341, 10.75, 10.768], ["Mo", 7.798, 10.78, 10.771], ["Mo", 7.794, 4.047, 10.821], ["Mo", 3.343, 4.043, 10.822], ["Mo", 5.565, 12.933, 11.161], ["Mo", 10.029, 12.934, 11.163], ["Mo", 5.568, 6.149, 11.269], ["Mo", 1.112, 6.149, 11.274], ["Mo", 3.341, 15.143, 11.47], ["Mo", 7.798, 15.117, 11.471], ["Mo", 7.796, 8.268, 11.788], ["Mo", 3.34, 8.261, 11.792], ["Mo", 3.345, 1.441, 11.793], ["Mo", 7.795, 1.441, 11.793], ["Mo", 5.571, 3.644, 12.268], ["Mo", 1.112, 3.648, 12.27], ["Mo", 5.566, 10.432, 12.29], ["Mo", 10.027, 10.433, 12.29], ["Mo", 3.341, 12.634, 12.722], ["Mo", 7.795, 12.632, 12.727], ["Mo", 7.795, 5.818, 12.757], ["Mo", 3.341, 5.816, 12.763], ["Mo", 5.567, 14.85, 13.052], ["Mo", 10.023, 14.85, 13.052], ["Mo", 5.569, 7.971, 13.287], ["Mo", 1.11, 7.971, 13.289], ["Mo", 1.111, 1.127, 13.391], ["Mo", 5.567, 1.126, 13.398], ["Mo", 7.796, 10.141, 13.798], ["Mo", 3.34, 10.136, 13.801], ["Mo", 3.34, 3.303, 13.841], ["Mo", 7.795, 3.301, 13.841], ["Mo", 5.567, 12.333, 14.222], ["Mo", 10.024, 12.332, 14.222], ["Mo", 5.568, 5.482, 14.339], ["Mo", 1.111, 5.482, 14.34], ["Mo", 7.795, 14.539, 14.568], ["Mo", 3.339, 14.54, 14.57], ["Mo", 3.339, 7.658, 14.862], ["Mo", 7.796, 7.659, 14.864], ["Mo", 7.795, 0.826, 14.911], ["Mo", 3.339, 0.826, 14.913], ["Mo", 10.023, 9.834, 15.359], ["Mo", 5.568, 9.834, 15.36]], "upper_crystal": {"fills_the_heights_above_A": 15.358, "vectors_A": [[-4.4558, 0.0, 0.0], [2.228, -15.9106, 0.0], [0.0, -6.8634, 0.2206]], "atoms_A": [["Mo", 10.023, 2.987, 15.468]]}}, "run_times": ["relaxations of the guest in the boundary's holes, on the learned potential PET-MAD (276 atoms): 511 s on 32 vCPUs (Intel Xeon).", "r²SCAN relaxation of the boundary with its guest, in our DFT code (276 atoms): 23 s on one H100.", "r²SCAN single points of the grains' perfect crystals, in our DFT code (1 atoms): 9 s on one H200.", "r²SCAN relaxation of the clean boundary, in our DFT code (274 atoms): 12 s on one H200.", "relaxations of the guest in the perfect crystal's holes, on the learned potential PET-MAD (145 atoms): 44 s on 32 vCPUs (AMD EPYC).", "r²SCAN relaxation of the guest in the perfect crystal, in our DFT code, 2 runs (144 to 145 atoms): 14 to 24 s each on one H200.", "r²SCAN single point of the perfect supercell, in our DFT code, 2 runs (144 atoms): 8 to 79 s each on one H200.", "r²SCAN single point of the guest in the perfect crystal, in our DFT code (145 atoms): 89 s on one H200.", "PBEsol relaxation of the bulk, in our DFT code (1 atoms): 7 s on 16 vCPUs (AMD EPYC).", "PBEsol single point of the guest in the perfect crystal, in our DFT code (145 atoms): 55 s on one H200.", "PBEsol single point of the perfect supercell, in our DFT code (144 atoms): 38 s on one H200.", "RPBE relaxation of the bulk, in our DFT code (1 atoms): 9 s on 16 vCPUs (AMD EPYC).", "RPBE single point of the guest in the perfect crystal, in our DFT code (145 atoms): 60 s on one H100.", "RPBE single point of the perfect supercell, in our DFT code (144 atoms): 38 s on one H200.", "r²SCAN single point of the bicrystal with its guests, in our DFT code (276 atoms): 166 s on one H200.", "r²SCAN single points of the grains' perfect crystals, in our DFT code (1 atoms): 15 s on one H100.", "PBEsol single point of the bicrystal with its guests, in our DFT code (276 atoms): 84 s on one H200.", "PBEsol single points of the grains' perfect crystals, in our DFT code (1 atoms): 26 s on one H200.", "RPBE single point of the bicrystal with its guests, in our DFT code (276 atoms): 105 s on one H200.", "RPBE single points of the grains' perfect crystals, in our DFT code (1 atoms): 10 s on one H200.", "r²SCAN single point of the bicrystal, in our DFT code (274 atoms): 152 s on one H200.", "PBEsol single point of the bicrystal, in our DFT code (274 atoms): 77 s on one H200.", "RPBE single point of the bicrystal, in our DFT code (274 atoms): 82 s on one H200.", "r²SCAN transmission in our DFT code, 2 runs (410 to 411 atoms): 489 to 498 s each on one H200.", "PBEsol transmission in our DFT code, 2 runs (410 to 411 atoms): 430 to 455 s each on one H200.", "LAK transmission in our DFT code, 2 runs (410 to 411 atoms): 513 to 524 s each on one H200.", "r²SCAN relaxation of the boundary with its guests taken out again, in our DFT code (274 atoms): 26 s on one H200."]}